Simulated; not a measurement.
{"formula": "In2Ga3As3S3", "space_group": "Pmm2", "property": "relaxed structure and formation energy", "method": {"name": "r²SCAN+rVV10", "program": "dft", "known_error": "On compounds with a large volume per atom in our tests, it missed measured formation enthalpies by 0.06 eV per atom and volumes by 1.7% on average. Its competing phases and elements may have used one too. Put on one zero, their energies agreed within 0.13 meV per atom in nine of ten, but about one magnetic run in fifty ended in another state."}, "notes": ["A learned potential took the relaxation's first steps, and DFT finished it. No distortion of lower symmetry was looked for, except any that an order of spins or orbitals brings, so the crystal may be unstable against one.", "The hull is built from a list of measured and predicted phases of these elements, in the same method. Most of those were relaxed by a learned potential and then loosely by DFT, which in a few left the potential's cell as it was.", "A label such as Ga1 counts that element's sites, in the structure's order.", "Our list of phases has no other structure of this formula, so none was compared.", "The gap in r²SCAN+rVV10 is typically 20 to 30% too narrow, by our tests."], "structure": {"cell": {"a": 3.981, "b": 12.082, "c": 5.595}, "sites": [["In", "2g", 0, 0.3412, 0], ["Ga", "1a", 0, 0, 0.0314], ["Ga", "2h", 0.5, 0.1656, 0.5267], ["As", "1c", 0.5, 0, 0.7796], ["As", "2g", 0, 0.1656, 0.2763], ["S", "1b", 0, 0.5, 0.2558], ["S", "2h", 0.5, 0.3339, 0.7208]], "relaxed_in": "r²SCAN+rVV10", "before_relaxation": {"source": "a calculated one, made by putting other elements into a structure from the Materials Project or the Crystallography Open Database and relaxing it with the learned potential PET-OMat", "space_group": "Pmm2", "cell": {"a": 4.049, "b": 12.32, "c": 5.752}, "sites": [["In", "2g", 0, 0.3393, 0], ["Ga", "1a", 0, 0, 0.0363], ["Ga", "2h", 0.5, 0.164, 0.5303], ["As", "1c", 0.5, 0, 0.7841], ["As", "2g", 0, 0.1659, 0.2805], ["S", "1b", 0, 0.5, 0.241], ["S", "2h", 0.5, 0.3295, 0.7277]]}}, "values": {"formation_energy_eV_per_atom": -0.557, "energy_above_hull_meV_per_atom": 35, "cohesive_energy_eV_per_atom": 3.54, "band_gap_eV": 1.26, "gap_is_direct": true, "least_direct_gap_eV": 1.26, "density_g_per_cm3": 4.69, "volume_Å3_per_atom": 24.46, "magnetic_order": "none", "dimensions_of_bonding": 3, "is_polar": true, "nearest_neighbours_Å": {"Ga–S": 2.3, "In–S": 2.39, "Ga–As": 2.43}, "neighbours": {"In": "3 S (1 at 2.39 and 2 at 2.53 Å) and 1 As at 2.62 Å [InS₃As tetrahedron, angles 104 to 113°]", "Ga1": "4 As (2 at 2.43 and 2 at 2.44 Å) [GaAs₄ tetrahedron]", "Ga2": "1 S at 2.30 Å and 3 As (2 at 2.43 and 1 at 2.45 Å) [GaSAs₃ tetrahedron, angles 106 to 117°]", "As1": "4 Ga (2 at 2.44 and 2 at 2.45 Å)", "As2": "3 Ga at 2.43 Å and 1 In at 2.62 Å", "S1": "2 In at 2.39 Å (107° apart)", "S2": "1 Ga at 2.30 Å and 2 In at 2.53 Å"}, "shortest_distances_of_other_pairs_Å": {"In–In": 3.84, "In–Ga": 3.93, "Ga–Ga": 3.96}, "lowest_mixture_of_other_formulas": [{"formula": "GaAs", "space_group": "F-43m", "share_of_atoms": 0.545, "formation_energy_eV_per_atom": -0.441, "structure_is_from": "the Materials Project"}, {"formula": "In2S3", "space_group": "I4_1/amd", "share_of_atoms": 0.455, "formation_energy_eV_per_atom": -0.772, "structure_is_from": "the Materials Project"}], "energy_above_that_mixture_meV_per_atom": 35}, "notes_on_the_results": {"notes": ["Through its 1 As and 3 S, In shares corners with 3 In (In–S–In 104 to 107°) and 5 Ga. Through its 4 As, Ga1 shares corners with 2 In and 10 Ga (Ga–As–Ga 109°). Through its 3 As and 1 S, Ga2 shares corners with 4 In and 7 Ga (Ga–As–Ga 109 to 110°).", "The formation energy is relative to fcc In, α-Ga, grey As and orthorhombic S₈.", "No moments survive from a start with parallel spins.", "The band gap is direct, at Γ."]}, "run_times": {"relaxation_and_ground_state": ["The learned potential PET-MAD, first guess at the structure, which DFT may not use (11 atoms): 12 s on 4 vCPUs (AMD EPYC).", "r²SCAN+rVV10 single point, 2 runs (11 atoms): 13 s (32 k-points, spin-polarised) and 15 s (140 k-points) on 16 vCPUs.", "r²SCAN+rVV10 relaxation (11 atoms, 32 k-points, 6 steps): 4 s on one H100 GPU.", "r²SCAN+rVV10 single point with band energies, 2 runs (11 atoms, 32 k-points): 9 s (bands at 11 k-points) and 18 s (bands at 80 k-points) on 4 vCPUs (AMD EPYC).", "Together these used 10 vCPU-minutes and 4 s of an H100."]}}